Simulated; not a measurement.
{"formula": "Au6GaGe", "space_group": "P-1", "property": "plasma frequency and Fermi velocity", "method": {"name": "r²SCAN", "program": "The DFT code and BoltzTraP2 26.3.1", "known_error": "In our tests on 28 metals, its plasma frequencies missed the measured ones by 13% in the median and were mostly too high, most of all in the magnets Fe and FeSn, at 1.7 and 2.6 times the measured."}, "notes": ["BoltzTraP2 interpolated the bands from 5942 irreducible k-points. The sums over the Fermi surface are at 300 K, without spin–orbit coupling. The plasma frequency is Drude's, unscreened. All electrons are taken to have one mean free path λ, which isn't calculated. Correlations that make electrons heavier are left out."], "values": {"plasma_frequency_eV": 6.06, "rms_fermi_velocity_1e5_m_per_s": 9.01, "resistivity_times_mean_free_path_1e-16_ohm_m2": 12.8, "lowest_plasma_frequency_eV": 5.33, "highest_plasma_frequency_eV": 6.59, "resistivity_times_mean_free_path_along_best_axis_1e-16_ohm_m2": 10.9, "resistivity_times_mean_free_path_along_worst_axis_1e-16_ohm_m2": 15.9}, "structure": {"cell": {"a": 5.38, "b": 5.7, "c": 5.694, "alpha": 63.7, "beta": 73.48, "gamma": 75.02}, "sites": [["Au", "2i", 0.0076, 0.4983, 0.2494], ["Au", "2i", 0.2496, 0.96, 0.5383], ["Au", "2i", 0.5089, 0.247, -0.0001], ["Ga", "1a", 0, 0, 0], ["Ge", "1h", 0.5, 0.5, 0.5]], "relaxed_in": "r²SCAN", "starting_structure": "a calculated one from the Alexandria database"}, "ground_state": {"method": "r²SCAN", "program": "dft", "energy_above_hull_meV_per_atom": 95, "magnetic_order": "none"}, "notes_on_the_results": {"notes": ["The plasma frequency is 6.59 eV at 18° from [1−10], 6.18 at 17° from the normal to the ab plane and 5.33 at 11° from [110], with a root mean square of 6.06. On their own k-mesh, these sums have 0.32 states per eV and atom at the Fermi level.", "The resistivity times λ is 10.9 × 10⁻¹⁶ Ω m² at 15° from [1−10], 12.7 at 14° from the normal to the ab plane and 15.9 at 8° from [110], with a harmonic mean of 12.8.", "The remaining notes are on the crystal's structure and ground state.", "Another structure of this formula, one from Alexandria in space group P-1 too but with its atoms arranged differently, lies 21 meV per atom below the crystal."]}, "run_times": {"this_property": ["r²SCAN single point with band energies, 13 runs (8 atoms, 336 k-points): from 21 s (bands at 260 k-points) to 47 s (bands at 991 k-points) on 16 vCPUs (Intel Xeon), summing to 7.5 min.", "BoltzTraP2, band interpolation and Boltzmann transport, 3 runs (8 atoms): from 9 s (4 bands, 260 irreducible k-points) to 20 s (5 bands, 2,018 irreducible k-points) on 4 vCPUs (AMD EPYC), summing to 38 s.", "BoltzTraP2, band interpolation and Boltzmann transport (8 atoms, 5 bands, 5,942 irreducible k-points): 77 s on 32 vCPUs (Intel Xeon).", "Together these used 2.7 vCPU-hours."]}}